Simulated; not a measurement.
{"formula": "BAs", "space_group": "F-43m", "property": "a dopant's or impurity's charge states, levels and formation energy", "of": {"defect": "Mg on B's site"}, "series": ["Guests on B's site in BAs (F-43m)", "Mg on B's site in different crystals"], "results": {"r²SCAN": {"method": {"name": "r²SCAN supercell at one k-point, searched from several starting structures in PBEsol, corrected for its size, and set against HSE06's band edges, with the energies of the states that are stable or nearly so from a larger supercell of 128 atoms at four k-points", "program": "VASP 6.6.1 for the supercells and the alignment of the band edges, and our DFT code for the host's permittivities, gap in HSE06 and competing phases, with our own scripts for the search, the relaxations and the size correction", "known_error": "As it's run here, 23 levels of single acceptors were 0.20 eV from measured ones on average, or 48% of their mean depth, and mostly too deep. It gave no value for 1 more, which may be the harder ones. The tests of the method as it's run here weren't blind: the calculation, and our rules for which values count, were refined after results on those cases had been seen, though nothing was fitted to them. With earlier builds and no larger supercell, a blind test missed our pass mark on 15 acceptors, whose depths were 0.20 eV from measured ones on average (75% of the mean depth), and mostly too large. Formation energies were checked only for 8 interstitial 3d metals in Si, and were 0.43 eV (16%) from measured ones on average, and mostly too low.", "formation_energies": "They are VASP's, all lowered by 0.02 eV, which is our DFT code's difference from it on single points at a charge of −1, each with its own elements. That is because VASP's PAW files here are lighter."}, "values": {"host_band_gap_in_HSE06_eV": 1.83, "stable_charges": [0, -1], "further_charges_may_be_stable": true, "transition_levels": [{"charges": "0/-1", "above_valence_band_eV": null, "below_conduction_band_eV": null}], "formation_energy_with_fermi_level_at_valence_band_top_eV": {"0": null, "-1": 4.65}, "formation_energy_with_fermi_level_in_mid_gap_eV": 3.73, "growth_for_these_energies": {"favours_the_defect": "most", "chemical_potentials_from_elements_at_0_K_eV": {"Mg": -1.51, "B": -0.24}, "in_equilibrium_with": ["the phases into which the crystal would decompose, in its place", "elemental As", "solid B₆As from the Materials Project", "solid MgAs₄ from the Materials Project"]}, "unpaired_electrons": {"0": 1, "-1": 0}}, "bader_charges": {"method": "Bader's partition of r²SCAN's density in our DFT code, on VASP's structures and spins, in units of e. They are usually much smaller than formal charges.", "by_the_cell's_charge": {"0": {"guest": 1.56, "atom_that_it_replaces": 0.21, "nearest_neighbours": [{"element": "As", "count": 4, "mean_charge": -0.63, "in_the_perfect_crystal": -0.21}]}, "−1": {"guest": 1.56, "atom_that_it_replaces": 0.21, "nearest_neighbours": [{"element": "As", "count": 4, "mean_charge": -0.66, "in_the_perfect_crystal": -0.21}]}}}, "second_code": {"method": "Our DFT code repeated the stable states in r²SCAN as single points on VASP's structures and spins, with its own PAW files and its own energies of the elements. It then searched each for a lower electronic state, with the spin free and the atoms held. The structures, the band edges, any change in a larger supercell and any hydrogen-like estimate are taken from the first calculation, so those aren't checked.", "formation_energy_from_the_elements_in_mid_gap": {"VASP_eV": 2.48, "dft_eV": 2.46, "difference_as_percent": -0.9}, "search_by_charge": {"0": "It found no state more than 0.05 eV lower.", "−1": "It found no state more than 0.05 eV lower."}}}, "HSE06": {"method": {"name": "HSE06 supercell at one k-point, with the atoms relaxed from where r²SCAN left them after a search in PBEsol, and corrected for its size, with r²SCAN's changes of energy in a larger supercell of 128 atoms at four k-points", "program": "Our DFT code, after the semilocal runs in VASP 6.6.1, with our own scripts for the search, the relaxations and the size correction", "known_error": "As it's run here, 22 levels of single acceptors were 0.12 eV from measured ones on average, or 29% of their mean depth. It gave no value for 2 more, which may be the harder ones. The tests of the method as it's run here weren't blind: the calculation, and our rules for which values count, were refined after results on those cases had been seen, though nothing was fitted to them."}, "values": {"host_band_gap_eV": 1.83, "stable_charges": [0, -1], "further_charges_may_be_stable": true, "transition_levels": [{"charges": "0/-1", "above_valence_band_eV": 0.44, "below_conduction_band_eV": 1.39, "doubt": "Its hole may be widely spread, which in so small a cell makes it too deep"}]}}, "DD-RSH-CAM": {"method": {"name": "DD-RSH-CAM supercell at one k-point, with the atoms relaxed from where r²SCAN left them after a search in PBEsol, and corrected for its size, with r²SCAN's changes of energy in a larger supercell of 128 atoms at four k-points", "program": "Our DFT code, after the semilocal runs in VASP 6.6.1, with our own scripts for the search, the relaxations and the size correction", "known_error": "As it's run here, 20 levels of single acceptors were 0.53 eV from measured ones on average, or 122% of their mean depth, and mostly too deep. We count that as a miss. It gave no value for 4 more, which may be the harder ones. The tests of the method as it's run here weren't blind: the calculation, and our rules for which values count, were refined after results on those cases had been seen, though nothing was fitted to them."}, "values": {"host_band_gap_eV": 1.79, "stable_charges": [0, -1], "further_charges_may_be_stable": true, "transition_levels": [{"charges": "0/-1", "above_valence_band_eV": 0.51, "below_conduction_band_eV": 1.29, "doubt": "Its hole may be widely spread, which in so small a cell makes it too deep"}]}}}, "agreement": "The functionals r²SCAN, HSE06 and DD-RSH-CAM agree that this defect can turn negative (an acceptor level), and that it is stable at a charge of 0 and −1. A level counts here however deep it is, and needn't dope the crystal. Further charges may be stable in each. The one level that can be compared is (0/−1): HSE06 and DD-RSH-CAM put it 24% and 28% of the way up their gaps, and differ by 4% of the gap. Levels that aren't settled in r²SCAN are left out of this comparison, and may differ more. These results aren't independent: the hybrids start from r²SCAN's structures and spins, or from each other's, and try no other charge, and r²SCAN takes HSE06's band edges.", "formation_energy_from_the_elements_in_mid_gap": {"about": "The guest comes from its element at 0 K, and any atom that it replaces returns to its own, so no compound limits their chemical potentials. The Fermi level is in the middle of HSE06's gap, and each method has its own lowest charge there. The elements have r²SCAN's structures and magnetic orders in each method, but for weak moments and moves worth under 0.05 eV, and any change that r²SCAN found in a larger supercell is added in each. Unless it's noted otherwise, the r²SCAN and rev-vdW-DF2 values are VASP's, shifted by our DFT code's difference from it on single points in r²SCAN. The HSE06 value comes from the same code and supercells as its levels, with no dispersion forces. The rev-vdW-DF2 value comes from single points in VASP on r²SCAN's structures and spins, at each charge within 0.5 eV of the lowest in r²SCAN. HSE06's and rev-vdW-DF2's formation energies haven't been checked against measurements.", "r²SCAN": {"program": "VASP, shifted towards our DFT code", "charge": -1, "energy_eV": 2.46}, "HSE06": {"program": "our DFT code", "charge": -1, "energy_eV": 2.53, "by_charge_with_fermi_level_at_valence_band_top_eV": {"0": 3.01, "−1": 3.45}}, "rev-vdW-DF2": {"program": "VASP, shifted towards our DFT code", "charge": -1, "energy_eV": 2.49}, "agreement": {"on_the_sign": "they agree", "spread_eV": 0.07, "spread_as_percent_of_the_mean_size": 3}}, "explaining_quantities": {"about": "These are for the first supercell, and the charges that came out stable, except those whose energy is only an estimate. Each functional relaxes from the last one's structure, and stops once it's predicted to gain under 8 meV more (16 in r²SCAN, after its first step), so distances may be a few hundredths of an Å off its own minimum, or still the last one's. One k-point can split bonds that should be equal, by as much as 6% for a soft centre in a narrow gap, and so a splitting of that size doesn't show a real distortion. A guest's move off its site may be false too. Orbitals are Kohn–Sham ones at the supercell's one k-point, which misses the band edges, and count from that functional's own valence-band top with no correction for the cell's charge, so they aren't transition levels. The nearest atoms needn't all be bonded.", "host_band_edges_on_r²SCAN's_structure_with_the_mean_potentials_aligned": {"r²SCAN": {"valence_band_top_eV": 0.0, "conduction_band_bottom_eV": 1.37}, "HSE06": {"valence_band_top_eV": -0.3, "conduction_band_bottom_eV": 1.52}}, "host_static_permittivity_in_r²SCAN_principal_values": [9.4, 9.4, 9.4], "r²SCAN": {"moments_and_shares": "within VASP's atomic spheres", "nearest_atoms_of_the_replaced_atom_Å": {"As": [2.07, 2.07, 2.08, 2.08]}, "by_charge": {"0": {"is_settled": false, "nearest_atoms_Å": {"As": [2.3, 2.3, 2.33, 2.33]}, "guest_off_its_site_Å": 0.04, "largest_move_of_a_host_atom_Å": 0.29, "the_cell's_moment_μB": 1, "moment_on_the_guest_μB": 0.03, "highest_filled_orbital": {"eV": 0.06, "percent_on_the_guest": 3}, "lowest_empty_orbital": {"eV": 0.32, "percent_on_the_guest": 4}}, "-1": {"nearest_atoms_Å": {"As": [2.29, 2.29, 2.3, 2.3]}, "guest_off_its_site_Å": 0.01, "largest_move_of_a_host_atom_Å": 0.23, "the_cell's_moment_μB": 0, "highest_filled_orbital": {"eV": 0.17, "percent_on_the_guest": 4}, "lowest_empty_orbital": {"eV": 1.97, "percent_on_the_guest": 0}}}}, "HSE06": {"moments_and_shares": "Hirshfeld's and Voronoi's, in our DFT code", "nearest_atoms_of_the_replaced_atom_Å": {"As": [2.07, 2.07, 2.08, 2.08]}, "by_charge": {"+1": {"is_settled": false, "nearest_atoms_Å": {"As": [2.33, 2.33, 2.39, 2.39]}, "guest_off_its_site_Å": 0.1, "largest_move_of_a_host_atom_Å": 0.38, "the_cell's_moment_μB": 0, "highest_filled_orbital": {"eV": -0.28, "percent_on_the_guest": 11}, "lowest_empty_orbital": {"eV": 0.59, "percent_on_the_guest": 7}}, "0": {"nearest_atoms_Å": {"As": [2.32, 2.32, 2.35, 2.35]}, "guest_off_its_site_Å": 0.05, "largest_move_of_a_host_atom_Å": 0.31, "the_cell's_moment_μB": 1, "moment_on_the_guest_μB": 0.06, "highest_filled_orbital": {"eV": 0.0, "percent_on_the_guest": 6}, "lowest_empty_orbital": {"eV": 0.69, "percent_on_the_guest": 8}}, "-1": {"nearest_atoms_Å": {"As": [2.3, 2.3, 2.32, 2.32]}, "guest_off_its_site_Å": 0.01, "largest_move_of_a_host_atom_Å": 0.24, "the_cell's_moment_μB": 0, "highest_filled_orbital": {"eV": 0.13, "percent_on_the_guest": 7}, "lowest_empty_orbital": {"eV": 2.45, "percent_on_the_guest": 1}}}}, "DD-RSH-CAM": {"moments_and_shares": "Hirshfeld's and Voronoi's, in our DFT code", "nearest_atoms_of_the_replaced_atom_Å": {"As": [2.07, 2.07, 2.08, 2.08]}, "by_charge": {"+1": {"is_settled": false, "nearest_atoms_Å": {"As": [2.33, 2.33, 2.38, 2.38]}, "guest_off_its_site_Å": 0.1, "largest_move_of_a_host_atom_Å": 0.38, "the_cell's_moment_μB": 0, "highest_filled_orbital": {"eV": -0.27, "percent_on_the_guest": 11}, "lowest_empty_orbital": {"eV": 0.72, "percent_on_the_guest": 7}}, "0": {"nearest_atoms_Å": {"As": [2.32, 2.32, 2.35, 2.35]}, "guest_off_its_site_Å": 0.05, "largest_move_of_a_host_atom_Å": 0.31, "the_cell's_moment_μB": 1, "moment_on_the_guest_μB": 0.06, "highest_filled_orbital": {"eV": 0.03, "percent_on_the_guest": 6}, "lowest_empty_orbital": {"eV": 0.81, "percent_on_the_guest": 8}}, "-1": {"nearest_atoms_Å": {"As": [2.3, 2.3, 2.32, 2.32]}, "guest_off_its_site_Å": 0.01, "largest_move_of_a_host_atom_Å": 0.24, "the_cell's_moment_μB": 0, "highest_filled_orbital": {"eV": 0.15, "percent_on_the_guest": 8}, "lowest_empty_orbital": {"eV": 2.41, "percent_on_the_guest": 1}}}}}, "structure": {"host": {"relaxed_in": "r²SCAN", "relaxed_by": "our DFT code", "cell": {"a": 4.784}, "sites": [["B", "4a", 0, 0, 0], ["As", "4c", 0.25, 0.25, 0.25]], "starting_structure": "a measured one from the Crystallography Open Database"}, "defect_in_r²SCAN": {"supercell_vectors_Å": [[-7.177, 0.0, 7.177], [0.0, 7.177, 7.177], [-7.177, 7.177, 0.0]], "the_16_nearest_atoms_from_the_guest_by_charge_Å": {"0, not settled": [["As", -1.31, 1.31, -1.36], ["As", 1.31, -1.32, -1.36], ["As", 1.36, 1.36, 1.32], ["As", -1.36, -1.36, 1.32], ["B", 0.0, 2.42, 2.37], ["B", 0.0, -2.42, 2.37], ["B", -2.42, 0.0, 2.38], ["B", 2.42, 0.0, 2.38], ["B", -2.41, 2.41, -0.06], ["B", -2.41, -2.41, -0.06], ["B", 2.41, 2.41, -0.06], ["B", 2.41, -2.41, -0.06], ["B", -0.02, 2.41, -2.46], ["B", 0.02, -2.41, -2.46], ["B", 2.41, -0.01, -2.46], ["B", -2.41, 0.01, -2.46]], "-1": [["As", -1.33, -1.33, 1.31], ["As", 1.33, 1.33, 1.31], ["As", 1.32, -1.32, -1.34], ["As", -1.32, 1.32, -1.35], ["B", -2.41, 2.41, -0.03], ["B", 0.01, 2.42, 2.41], ["B", -2.42, -0.01, 2.41], ["B", -0.01, -2.42, 2.41], ["B", 2.42, -2.42, -0.03], ["B", 2.42, 0.01, 2.41], ["B", -0.02, 2.42, -2.43], ["B", 0.02, -2.42, -2.43], ["B", -2.42, 0.02, -2.43], ["B", -2.42, -2.43, 0.0], ["B", 2.42, 2.42, 0.0], ["B", 2.42, -0.02, -2.43]]}}}, "notes": {"on all the methods": ["Charges from +3 to −1 were calculated, in a supercell of 54 atoms whose images lie 10.1 Å apart. There, at one mean-value k-point, away from Γ, VASP relaxed 26 defect structures with PBEsol, and then, with r²SCAN, the best at each charge that the defect held. A relaxation stops, often at its first step in the second functional, once it is predicted to gain under 4 meV more in the first or 8 meV in the second (16 after its first step), and that gain is counted. One that runs out of steps may have up to 50 meV left. The size correction (after Kumagai and Oba) uses a static permittivity of 9.4. Of the structures in PBEsol, 12 began from random distortions, at charges of +1, 0 and −1. Where PBEsol left other forms near the best there, the lowest few were relaxed in r²SCAN too. That stage found no clearly lower state that is counted.", "Only the nearest neighbours are listed, so longer bonds may be left out.", "Every value leaves out spin–orbit coupling, which in r²SCAN narrows the host's gap by 0.07 eV (5%).", "The host was relaxed with its symmetry kept. On a coarser k-mesh that both codes took, VASP's gap with the supercell's PAW files differs from our DFT code's in HSE06 by +0.004 eV (+0.2%), and in DD-RSH-CAM by +0.047 eV (+2.6%). The conduction-band bottom is set by our DFT code's gap, so depths below it from VASP's cells would change by as much against VASP's own.", "DD-RSH-CAM's share of exact exchange comes from the electronic permittivity in r²SCAN, and wasn't made self-consistent. Fitted to the screening in the random-phase approximation on r²SCAN's bands, its inverse range is 1.37 Å⁻¹.", "The search can still miss a lower structure. In 91 settled defects of a random sample, twelve further random starting structures at each charge that they held lowered the least energy at some Fermi level by over 0.1 eV in 11, in r²SCAN's first supercell. The median of those falls was 0.4 eV (17% of the gap), and the largest 1.9 eV. Counting unstable charges too, 27 of 424 states fell by over 0.1 eV. This record's values include no such further random structures.", "To scale any error here, 0.1 eV is 5.5% of this crystal's gap in HSE06. The tests and other runs of ours that the methods' notes cite mostly used earlier builds of the programs."], "on r²SCAN": ["Aligned by the mean electrostatic potential, HSE06's valence-band top lies 0.30 eV below r²SCAN's, and its conduction-band bottom 0.15 eV above r²SCAN's, whose gap is 1.37 eV with the supercell's settings. Unless it is said below, a deep level stays put while those edges move, so its depth changes by that edge's shift.", "With r²SCAN, VASP also relaxed the states that are stable or nearly so in a larger supercell, of 128 atoms whose images lie 13.5 Å apart, and corrected them likewise. That changed their energies by −0.26 eV at 0 and −0.39 eV at −1. In that cell they and the perfect crystal were last relaxed with four k-points in place of one, which by itself changed their energies by up to 0.01 eV, except that a state with a trapped or a widely spread carrier kept one, and takes that change from a state without it. The results include those changes, while the structures and the relaxation that follows a capture are the first cell's. Any other charge takes the change of the nearest one that was repeated. Counting from the valence-band top, the first cell alone gave (0/−1) at 0.42 eV. Not all of that is settled. A still larger cell might move (0/−1) and the formation energy by up to as much again, either way.", "At a charge of 0 the hole has a wide orbital made of the band's own states, so that hole's energy is counted from the valence-band top, and moves with it from r²SCAN to HSE06. It isn't clear whether one of its orbitals shifts with a band edge from r²SCAN to HSE06, which leaves its acceptor level (between 0.29 and 0.59 eV above the valence-band top) unsettled.", "At a charge of −1, it has 4 As at 2.30 Å, where B had 4 As at 2.07 Å. At a charge of 0, with one unpaired electron and 31% of the atoms' spin on two As, it has 4 As at 2.30 to 2.33 Å, where B had 4 As at 2.07 Å.", "These energies put the crystal 23 meV per atom above its competing phases of other formulas, which is within the functional's error, so it is taken as level with them, which narrows the chemical potentials' range or fixes them.", "At a charge of 0 the defect can capture an electron from the conduction-band bottom, which frees 1.54 eV. Its luminescence isn't settled, since its level (0/−1) turns on whether one of its orbitals moves with a band edge, which is in doubt, so these numbers are only for information. The atoms then move, by 0.8 amu^½ Å in mass-weighted distance, and give 0.10 eV to phonons, so the emission peaks at 1.44 eV. By the forces that set off that motion, the phonons' mean energy is 72 meV, and so the Huang–Rhys factor is 1.4. That makes the band 0.20 eV wide at half its height in the cold, and 0.21 eV at 300 K. The two states' parabolas cross 5.1 eV up, which is the classical barrier to capture without light. Any error in HSE06's gap passes into these energies.", "These further numbers aren't settled. A state at a charge of +1 isn't counted, since a carrier is too loosely held for this method to be trusted on its energy. If it is counted, then by r²SCAN's own states, at +3, +2, +1, 0 and −1, (+1/0) lies 0.01 eV above the valence-band top. A carrier in a wide orbital is counted from its band edge there, and moves with it from r²SCAN to HSE06. The energy of so spread a hole depends on the cell. At its one k-point, the perfect crystal's highest filled level lies 0.31 eV below the valence-band top.", "These numbers aren't settled, and are only for information. With the Fermi level at the valence-band top, the formation energy came out at 5.12 eV at a charge of +2 and 4.36 eV at 0. Counted from the valence-band top, the runs put the level (0/−1) at 0.28 eV.", "With the Fermi level at the valence-band top, the formation energy is 6.32 eV at a charge of +3. By these runs that charge is never stable, and in a larger cell the defect may not keep it.", "The chemical potentials rest on energies at 0 K in r²SCAN, by our DFT code, of the elements, the host and any competing phases, each relaxed within its symmetry and searched for lower magnetic states in small cells. Those phases were picked from lists of known and predicted crystals by earlier calculations and learned potentials' estimates, so one may have been missed. Unmeasured cells that seem to be only the host with a little of the guest weren't counted."], "on HSE06": ["Our DFT code then relaxed the perfect cell and six of the defect's structures in HSE06, on the same lattice. The perfect cell's atoms hardly moved. The valence-band top is the perfect cell's highest level, moved by HSE06's step from its k-point to the true top, and the gap of 1.8 eV is HSE06's by our DFT code.", "A carrier is widely spread in the hybrid. In so small a cell such a hole's exchange with itself and the size correction tend to make its level too deep, and it may really be shallow. The levels beside a charge of +1 aren't settled.", "A charge of +1 isn't counted, since its last carriers are probably the band's own, which only so small a cell holds near the defect.", "At each structure's end our DFT code searched for a lower electronic state, with the net spin free. The atoms were held in that search, so it can miss a state that is lower only once they have moved. For the states that count it found none more than 0.03 eV lower.", "With r²SCAN, VASP also relaxed the states that are stable or nearly so in a larger supercell, of 128 atoms whose images lie 13.5 Å apart, and corrected them likewise. That changed their energies by −0.26 eV at 0 and −0.39 eV at −1. In that cell they and the perfect crystal were last relaxed with four k-points in place of one, which by itself changed their energies by up to 0.01 eV, except that a state with a trapped or a widely spread carrier kept one, and takes that change from a state without it. HSE06 wasn't run in that cell, and its energies at those charges are given the same changes. A still larger cell might move a level by up to as much again, either way. Any other charge takes the change of the nearest one that was repeated.", "As the Fermi level rises through the gap, the defect's charge seems to go from +1 to 0, then −1. (+1/0) isn't settled, and came out 0.13 eV above the valence-band top and 1.70 eV below the conduction-band bottom. (0/−1) lies 0.44 eV above the valence-band top and 1.39 eV below the conduction-band bottom.", "Counting from the valence-band top, the study from r²SCAN's energies, in the same gap, has (0/−1) at 0.29 eV. Not all of that study's levels are settled.", "At a charge of −1, it has 4 As at 2.31 Å, where B had 4 As at 2.07 Å. At a charge of 0, with one unpaired electron and 41% of the atoms' spin on three As, it has 4 As at 2.32 to 2.35 Å, where B had 4 As at 2.07 Å. At a charge of +1, it has 4 As at 2.33 to 2.39 Å, where B had 4 As at 2.07 Å.", "The defect's own relaxation in HSE06 gained 0.05 eV at +3, 0.04 eV at +2, 0.03 eV at +1, 0.02 eV at 0 and 0.01 eV at −1. At a charge of +1 a carrier has a wide orbital, which in so small a cell gains up to 0.18 eV too much by exchange with itself, so it may be bound that much less.", "The following capture's numbers are only for information, and aren't settled, since a carrier has a wide orbital, which so small a cell confines. At a charge of 0 the defect can capture an electron from the conduction-band bottom, which frees 1.39 eV. The atoms then move, by 1.0 amu^½ Å in mass-weighted distance, and give 0.14 eV to phonons, so the emission peaks at 1.25 eV. By the forces that set off that motion, the phonons' mean energy is 66 meV, and so the Huang–Rhys factor is 2.2. That makes the band 0.23 eV wide at half its height in the cold, and 0.25 eV at 300 K. The two states' parabolas cross 2.8 eV up, which is the classical barrier to capture without light. Any error in HSE06's gap passes into these energies.", "This Mg has no valence electron left to give once the defect's charge is −1, so at +1 the further holes are on the host's atoms."], "on DD-RSH-CAM": ["Our DFT code then relaxed the perfect cell and six of the defect's structures in DD-RSH-CAM, on the same lattice. The perfect cell's atoms hardly moved. The valence-band top is the perfect cell's highest level, moved by DD-RSH-CAM's step from its k-point to the true top, and the gap of 1.8 eV is DD-RSH-CAM's by our DFT code. DD-RSH-CAM's share of exact exchange falls from 100% at short range to 11% at long range, which is the inverse of the crystal's electronic permittivity, and is half way between at 0.3 Å.", "A carrier that is widely spread in r²SCAN isn't shown to be localised in the hybrid. In so small a cell such a hole's exchange with itself and the size correction tend to make its level too deep, and it may really be shallow.", "A charge of +1 isn't counted, since its last carriers may belong to the host, and stay near the defect only in so small a cell. But it may be a real state of the defect.", "At each structure's end our DFT code searched for a lower electronic state, with the net spin free. The atoms were held in that search, so it can miss a state that is lower only once they have moved. For the states that count it found none more than 0.03 eV lower.", "With r²SCAN, VASP also relaxed the states that are stable or nearly so in a larger supercell, of 128 atoms whose images lie 13.5 Å apart, and corrected them likewise. That changed their energies by −0.26 eV at 0 and −0.39 eV at −1. In that cell they and the perfect crystal were last relaxed with four k-points in place of one, which by itself changed their energies by up to 0.01 eV, except that a state with a trapped or a widely spread carrier kept one, and takes that change from a state without it. DD-RSH-CAM wasn't run in that cell, and its energies at those charges are given the same changes. A still larger cell might move a level by up to as much again, either way. Any other charge takes the change of the nearest one that was repeated.", "As the Fermi level rises through the gap, the defect's charge seems to go from +1 to 0, then −1. (+1/0) isn't settled, and came out 0.21 eV above the valence-band top and 1.58 eV below the conduction-band bottom. (0/−1) lies 0.51 eV above the valence-band top and 1.29 eV below the conduction-band bottom.", "Counting from the valence-band top, the study from r²SCAN's energies, in HSE06's gap of 1.8 eV, has (0/−1) at 0.29 eV. That puts (0/−1) 1.54 eV below HSE06's conduction-band bottom. Not all of that study's levels are settled.", "At a charge of −1, it has 4 As at 2.31 Å, where B had 4 As at 2.07 Å. At a charge of 0, with one unpaired electron and 40% of the atoms' spin on three As, it has 4 As at 2.32 to 2.35 Å, where B had 4 As at 2.07 Å. At a charge of +1, it has 4 As at 2.33 to 2.38 Å, where B had 4 As at 2.07 Å.", "The defect's own relaxation in DD-RSH-CAM gained 0.04 eV at +3, 0.03 eV at +2, 0.03 eV at +1, 0.02 eV at 0 and 0.01 eV at −1.", "The following capture's numbers are only for information, and aren't settled, since a carrier has a wide orbital, which so small a cell confines. At a charge of 0 the defect can capture an electron from the conduction-band bottom, which frees 1.29 eV. The atoms then move, by 1.0 amu^½ Å in mass-weighted distance, and give 0.14 eV to phonons, so the emission peaks at 1.15 eV. By the forces that set off that motion, the phonons' mean energy is 66 meV, and so the Huang–Rhys factor is 2.1. That makes the band 0.22 eV wide at half its height in the cold, and 0.24 eV at 300 K. The two states' parabolas cross 2.4 eV up, which is the classical barrier to capture without light. Any error in DD-RSH-CAM's gap passes into these energies.", "This Mg has no valence electron left to give once the defect's charge is −1, so at +1 the further holes are on the host's atoms."]}, "run_times": ["HSE06 single point, with a search for lower states, in our DFT code, 2 runs (54 atoms): 57 to 76 s each on 8 vCPUs (AMD EPYC).", "HSE06 relaxation, with a search for lower states, in our DFT code, 7 runs (54 atoms): 43 to 2,708 s each on 8 vCPUs (AMD EPYC, Intel Xeon).", "HSE06 band edges of the host in our DFT code (2 atoms): 4 s on 16 vCPUs (AMD EPYC).", "DD-RSH-CAM single point, with a search for lower states, in our DFT code, 2 runs (54 atoms): 69 to 85 s each on 8 vCPUs (AMD EPYC, Intel Xeon).", "DD-RSH-CAM relaxation, with a search for lower states, in our DFT code, 7 runs (54 atoms): 68 to 853 s each on 8 vCPUs (AMD EPYC, Intel Xeon).", "DD-RSH-CAM band edges of the host in our DFT code (2 atoms): 4 s on 16 vCPUs (AMD EPYC).", "HSE06 single point of a reference in our DFT code, 2 runs (2 to 12 atoms): 17 to 18 s each on 8 vCPUs (AMD EPYC).", "r²SCAN single point, with a search for lower states, in our DFT code, 3 runs (54 atoms): 42 to 93 s each on 8 vCPUs (AMD EPYC, Intel Xeon).", "r²SCAN single point of a reference in our DFT code, 2 runs (2 to 12 atoms): 3 to 4 s each on 8 vCPUs (AMD EPYC)."]}